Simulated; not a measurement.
{"formula": "PdPtF6", "space_group": "R-3", "property": "Raman spectrum", "method": {"name": "harmonic modes at Γ, from force constants by displacements in r²SCAN, and Raman tensors by perturbation theory in PBEsol, with Placzek's formula for a powder's areas at 532 nm and 300 K, off resonance", "program": "The DFT code, with our own scripts for the modes, their symmetries and their areas", "known_error": "In our tests on 11 magnets with a gap, ten of them with a U, half of 62 measured Raman lines were met within 1.2%, and nine in ten within 3.8%."}, "notes": ["Strongest means of largest area. Widths aren't calculated, and a narrow line may stand taller.", "At third order the DFT code takes a magnet only in a GGA without a U, whose gap is usually far too narrow, and the response may then be several times too large. So the lines' areas, the permittivity and any longitudinal frequency are unsettled, and nothing that rests on them counts as a value.", "Only a few kinds of bond are examined in naming a mode's motion, so it may also stretch others.", "Scattering by magnons is left out.", "The values leave out spin–orbit coupling.", "The remaining notes are on the crystal's structure and ground state.", "With spin–orbit coupling a gap in r²SCAN is usually too narrow, so it needn't be nearer the real one than the gap without.", "r²SCAN can choose the wrong magnetic order, or give one to a crystal that really has none."], "caution": "Some of these results are doubtful; see the notes after them.", "values": {"lines_allowed_by_symmetry": 6, "strongest_line_cm-1": null, "strongest_line_percent_of_area": null, "strongest_line_efficiency_1e-9_per_cm_per_sr": null, "total_efficiency_1e-9_per_cm_per_sr": null, "lines": [{"frequency_cm-1": 136, "symmetry": "Eg", "area_percent_of_strongest": null, "kinetic_energy_and_motion": "F 100%"}, {"frequency_cm-1": 202, "symmetry": "Ag", "area_percent_of_strongest": null, "kinetic_energy_and_motion": "F 100%"}, {"frequency_cm-1": 254, "symmetry": "Ag", "area_percent_of_strongest": null, "kinetic_energy_and_motion": "F 100%"}, {"frequency_cm-1": 266, "symmetry": "Eg", "area_percent_of_strongest": null, "kinetic_energy_and_motion": "F 100%"}, {"frequency_cm-1": 565, "symmetry": "Eg", "area_percent_of_strongest": null, "kinetic_energy_and_motion": "F 100%; stretches Pt–F"}, {"frequency_cm-1": 568, "symmetry": "Ag", "area_percent_of_strongest": null, "kinetic_energy_and_motion": "F 100%; stretches Pt–F"}], "optical_modes_by_where_symmetry_allows_them": {"Raman": "3Ag + 3Eg", "infrared": "4Au + 4Eu"}, "mean_electronic_permittivity_in_PBEsol": null}, "structure": {"cell": {"a": 5.04, "c": 14.29}, "sites": [["Pd", "3a", 0, 0, 0], ["Pt", "3b", 0, 0, 0.5], ["F", "18f", 0.0099, 0.319, 0.4206]], "relaxed_in": "r²SCAN", "starting_structure": "a measured one from the Crystallography Open Database"}, "ground_state": {"method": "r²SCAN", "program": "dft", "energy_above_hull_meV_per_atom": 0, "magnetic_order": "ferromagnetic"}, "notes_on_the_results": {"notes": ["By the unsettled areas, the line of largest area, at 568 cm⁻¹ and of symmetry Ag, has an efficiency of 4471 × 10⁻⁹ per cm and steradian, and 36% of the area of all the lines. Together, they have 12323 × 10⁻⁹ per cm and steradian.", "The line at 266 cm⁻¹ is 83% as strong as the strongest, so a small error could make them change places.", "In the vibration at 568 cm⁻¹, with the largest move of an atom taken as 0.1 Å, the first-order changes of length include +0.10 Å for Pt–F (1.95 Å long) and −0.07 Å for Pd–F (2.16 Å long).", "With a least direct gap of only 1.09 eV in PBEsol, the Raman strengths are rough, and in our test a gap of 1.2 eV gave ZnO the wrong strongest line. They grow fast as a gap narrows, so any error in the gap shows in them, and a laser of 2.33 eV that is near the real gap, or above it, gives other strengths, by resonance.", "A separate calculation of its harmonic spectrum, by frozen waves, found no imaginary mode at its own wavevectors.", "The remaining notes are on the crystal's structure and ground state.", "Without a U, the gap in r²SCAN of a compound with moments on an open d shell can be several times too narrow."]}, "run_times": {"this_property": ["r²SCAN finite-difference Γ-point phonons with their ground state (8 atoms, 162 k-points, spin-polarised): 76 s on 16 vCPUs (AMD EPYC).", "PBEsol single point, 3 runs (8 atoms, spin-polarised): from 3 s (98 k-points) to 6 s (432 k-points) on 4 vCPUs (AMD EPYC), summing to 12 s.", "PBEsol DFPT Raman tensors and χ⁽²⁾ with their ground state (8 atoms, 5×5×5 k-mesh, 8×8×8 k-mesh for the field's response in a reduced basis, spin-polarised): 10 min on 16 vCPUs (Intel Xeon).", "PBEsol single point with band energies (8 atoms, 432 k-points, bands at 247 k-points, spin-polarised): 4 s on 16 vCPUs (AMD EPYC).", "PBEsol single point with band energies (8 atoms, 432 k-points, bands at 25 k-points, spin-polarised): 7 s on 4 vCPUs (AMD EPYC).", "Together these used 3.2 vCPU-hours."]}}